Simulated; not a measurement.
{"formula": "PdZn7", "space_group": "Fm-3m", "property": "relaxed structure and formation energy", "method": {"name": "r²SCAN", "program": "dft", "known_error": "On alloys and other crystals with few anions or none in our tests, it missed measured formation enthalpies by 0.05 eV per atom and volumes by 1.5% on average. Its competing phases and elements may have used any of our builds. Put on one zero, their energies agreed within 0.13 meV per atom in nine of ten, but about one magnetic run in fifty ended in another state."}, "notes": ["A learned potential took the relaxation's first steps, and DFT finished it. No distortion of lower symmetry was looked for, except any that an order of spins or orbitals brings, so the crystal may be unstable against one.", "The hull is built from a list of measured and predicted phases of these elements, in the same method. Most of those were relaxed by a learned potential and then loosely by DFT, which in a few left the potential's cell as it was.", "In our tests the cohesive energies of 22 transition metals missed by 0.4 eV per atom on average, and a compound carries its elements' errors in proportion.", "The states at the Fermi level are averaged over about 0.1 eV.", "A label such as Zn1 counts that element's sites, in the structure's order.", "The formation energy is relative to fcc Pd (ferromagnetic in r²SCAN, unlike the real metal; the moments lower that metal by about 10 meV per Pd atom) and hcp Zn.", "Our list of phases has no other structure of this formula, so none was compared."], "values": {"formation_energy_eV_per_atom": -0.167, "energy_above_hull_meV_per_atom": 45, "cohesive_energy_eV_per_atom": 1.97, "band_gap_eV": 0.0, "states_at_fermi_level_per_eV_per_atom": 0.2, "unenhanced_sommerfeld_coefficient_mJ_per_K2_per_mol_of_atoms": 0.48, "density_g_per_cm3": 8.42, "volume_Å3_per_atom": 13.91, "magnetic_order": "none", "dimensions_of_bonding": 3, "is_polar": false, "nearest_neighbours_Å": {"Pd–Zn": 2.7, "Zn–Zn": 2.7}, "neighbours": {"Pd": "12 Zn at 2.70 Å [cuboctahedron]", "Zn1": "12 Zn at 2.70 Å [cuboctahedron]", "Zn2": "2 Pd at 2.70 Å and 10 Zn at 2.70 Å [cuboctahedron]"}, "lowest_mixture_of_other_formulas": [{"formula": "Pd2Zn11", "space_group": "I-43m", "share_of_atoms": 0.812, "formation_energy_eV_per_atom": -0.261, "structure_is_by_analogy": true}, {"formula": "Zn", "share_of_atoms": 0.188}], "energy_above_that_mixture_meV_per_atom": 45}, "structure": {"cell": {"a": 7.635}, "sites": [["Pd", "4a", 0, 0, 0], ["Zn", "4b", 0.5, 0.5, 0.5], ["Zn", "24d", 0, 0.25, 0.25]], "relaxed_in": "r²SCAN", "before_relaxation": {"source": "a calculated one from the Alexandria database", "space_group": "Fm-3m", "cell": {"a": 7.758}, "sites": [["Pd", "4a", 0, 0, 0], ["Zn", "4b", 0.5, 0.5, 0.5], ["Zn", "24d", 0, 0.25, 0.25]]}}, "notes_on_the_results": {"notes": ["The relaxed crystal is itself among the listed phases, one from Alexandria.", "No lower state came from starting with parallel spins."]}, "run_times": {"relaxation_and_ground_state": ["The learned potential PET-MAD, first guess at the structure, which DFT may not use (8 atoms): 17 s on 4 vCPUs (AMD EPYC).", "r²SCAN single point, 5 runs (8 atoms): from 5 s (7×7×7 k-mesh, light settings) to 9 s (9×9×9 k-mesh) on 4 vCPUs (AMD EPYC), summing to 35 s.", "r²SCAN relaxation (8 atoms, 7×7×7 k-mesh, 5 steps): 8 s on 4 vCPUs (AMD EPYC).", "r²SCAN single point with band energies (8 atoms, 432 k-points, bands at 72 k-points): 9 s on 4 vCPUs (AMD EPYC).", "Together these used 4.6 vCPU-minutes."]}}